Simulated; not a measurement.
{"formula": "Ca2LuNbO6", "space_group": "P2_1/c", "property": "effective masses", "method": {"name": "r²SCAN without spin–orbit coupling or phonons, as the bare bands' conductivity masses, averaged over each edge's carriers at 300 K", "program": "The DFT code and BoltzTraP2 26.3.1", "known_error": "In our tests against HSE06 with spin–orbit coupling, r²SCAN's mean masses were 8% off for the electrons of 12 semiconductors and 13% off for the holes of nine, which were mostly too light."}, "notes": ["A carrier's mass is the harmonic mean over directions.", "The distance to the next band is the least at one k-point, among the states within 0.1 eV of the edge.", "r²SCAN puts lutetium's filled 4f level too high, so it may form the valence top here or mix into it, where a real crystal's doesn't.", "The remaining notes are on the crystal's structure and ground state.", "In a wide-gap oxide of Ti, V, Nb, Ta, Mo or W, the gap in r²SCAN is typically 0 to 15% below the measured edge of absorption, by our tests."], "caution": "The crystal's structure or ground state is in some doubt; see the notes after the results.", "values": {"electron_mass_mₑ": 1.2, "electron_masses_by_direction_mₑ": {"along b": 1.1, "at 6° from the normal to the bc plane": 1.3, "at 6° from c": 1.4}, "electron_density_of_states_mass_mₑ": 1.2, "effective_density_of_conduction_states_at_300_K_per_cm3": 3.3e+19, "conduction_bottom_at": "Γ", "distance_to_the_next_conduction_band_eV": 0.06, "hole_mass_mₑ": 2.5, "hole_masses_by_direction_mₑ": {"at 10° from the normal to the ab plane": 1.2, "along b": 4.8, "at 10° from a": 5.8}, "hole_density_of_states_mass_mₑ": 4.4, "effective_density_of_valence_states_at_300_K_per_cm3": 2.3e+20, "valence_top_at": "Γ", "distance_to_the_next_valence_band_eV": 0.0}, "structure": {"cell": {"a": 5.552, "b": 5.766, "c": 9.719, "beta": 124.76}, "sites": [["Ca", "4e", 0.2623, 0.054, 0.7477], ["Lu", "2a", 0, 0, 0], ["Nb", "2d", 0.5, 0, 0.5], ["O", "4e", 0.1546, 0.0432, 0.2634], ["O", "4e", 0.2637, 0.6876, 0.0538], ["O", "4e", 0.3785, 0.213, 0.0617]], "relaxed_in": "r²SCAN", "starting_structure": "a calculated one from the Open Quantum Materials Database"}, "ground_state": {"method": "r²SCAN", "program": "dft", "energy_above_hull_meV_per_atom": 0, "magnetic_order": "none"}, "notes_on_the_results": {"notes": ["The remaining notes are on the crystal's structure and ground state.", "Learned potentials relaxed some other structures of this formula and put them higher, and DFT didn't calculate them, so one may still be lower."]}, "run_times": {"this_property": ["r²SCAN single point with band energies, 6 runs (20 atoms, 36 k-points): from 9 s (bands at 34 k-points) to 23 s (bands at 320 k-points) on 16 vCPUs (AMD EPYC), summing to 1.8 min.", "BoltzTraP2, band interpolation and Boltzmann transport (20 atoms, 12 bands, 615 irreducible k-points): 29 s on 4 vCPUs (Intel Xeon).", "Together these used 30 vCPU-minutes."]}}